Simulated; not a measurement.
{"formula": "Ca2YbAsCl3", "space_group": "P4/mmm", "property": "electric field gradients and quadrupole couplings", "method": {"name": "r²SCAN+rVV10", "program": "dft", "known_error": "In our tests on 74 crystals, 83 quadrupole couplings of various elements lay typically 10% from the measured ones, and within 25% four times in five, though small ones can be far off."}, "notes": ["The gradients are for atoms at rest. Vzz is the tensor's principal value of largest size. A coupling is the size of eQVzz/h, for the isotope's tabulated quadrupole moment Q (Stone, IAEA, INDC(NDS)-0833, 2021). A site's number counts its element's sites in the structure's order.", "Spin–orbit coupling is left out, which can move the gradients at and beside Yb. In our tests it moved some heavy elements' by next to nothing, and Bi's in Bi₂Se₃ by over half.", "The remaining notes are on the crystal's structure and ground state.", "r²SCAN binds trivalent Yb too weakly, by about 0.6 eV for each Yb atom beyond its usual error, and divalent YbCl₂ by 0.4, in our tests against measurement.", "r²SCAN puts ytterbium's filled 4f states too high, so the real gap may be much wider than r²SCAN's.", "With spin–orbit coupling a gap in r²SCAN+rVV10 is usually too narrow, so it needn't be nearer the real one than the gap without."], "values": {"sites": {"Ca": {"Vzz_1e21_V_per_m2": -5.06, "asymmetry": 0.0, "isotope": "43Ca", "quadrupole_coupling_size_MHz": 4.99, "highest_NQR_line_MHz": 1.07}, "Yb": {"Vzz_1e21_V_per_m2": null}, "As": {"Vzz_1e21_V_per_m2": -0.167, "asymmetry": 0.0, "isotope": "75As", "quadrupole_coupling_size_MHz": 1.26, "highest_NQR_line_MHz": 0.629}, "Cl1": {"Vzz_1e21_V_per_m2": -4.86, "asymmetry": 0.0, "Vzz_axis": "along c", "isotope": "35Cl", "quadrupole_coupling_size_MHz": 9.6, "highest_NQR_line_MHz": 4.8}, "Cl2": {"Vzz_1e21_V_per_m2": -5.2, "asymmetry": 0.24, "Vzz_axis": "at right angles to c", "isotope": "35Cl", "quadrupole_coupling_size_MHz": 10.3, "highest_NQR_line_MHz": 5.18}}}, "structure": {"cell": {"a": 5.691, "c": 5.688}, "sites": [["Ca", "2e", 0, 0.5, 0.5], ["Yb", "1a", 0, 0, 0], ["As", "1b", 0, 0, 0.5], ["Cl", "1d", 0.5, 0.5, 0.5], ["Cl", "2f", 0, 0.5, 0]], "relaxed_in": "r²SCAN+rVV10", "starting_structure": "a calculated one from the Open Quantum Materials Database"}, "ground_state": {"method": "r²SCAN+rVV10", "program": "dft", "energy_above_hull_meV_per_atom": 8, "magnetic_order": "none"}, "notes_on_the_results": {"notes": ["In 10²¹ V/m², Vzz comes out as −24.5 (asymmetry 0.00) at Yb. That isn't given as a value, since the f shell may be partly filled, and this calculation can't be relied on for which of its orbitals are filled.", "By Löwdin's projections, Cl1's p orbital along the axis of Vzz holds 1.90 electrons, and the two across it 1.81 each on average; Cl2's p orbital along the axis of Vzz holds 1.87 electrons, and the two across it 1.79 each on average. These counts move charge from anions to cations, so they compare only between sites with like neighbours, and to about 0.03 electron. In our tests an imbalance of under 0.2 electron followed the gradient poorly.", "The remaining notes are on the crystal's structure and ground state.", "Spin–orbit coupling takes the ground state's density of states at the Fermi level from 0.00 to 1.55 per eV per atom."]}, "run_times": {"this_property": ["r²SCAN+rVV10 single point with electric field gradients (7 atoms, 200 k-points): 11 s on 4 vCPUs (AMD EPYC).", "r²SCAN+rVV10 single point (7 atoms, 200 k-points): 15 s on 4 vCPUs (AMD EPYC).", "Together these used 1.7 vCPU-minutes."]}}